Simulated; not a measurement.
{"formula": "SmNi2Sb2", "space_group": "P4/nmm", "property": "Bader charges", "method": {"name": "r²SCAN, with Bader's analysis of the density", "program": "our DFT code", "known_error": "In our tests on ten compounds of lanthanides with 4f in the core, our DFT code's charge on the lanthanide was 0.03 to 0.08 e higher than VASP's, and no other element's differed by more."}, "notes": ["Sites are numbered by element in the order of the structure's list, and are given only where an element's atoms differ by 0.05 e or more.", "A Bader charge is not an oxidation state: in a salt it's usually smaller, and in an alloy it also counts how the atoms share the space.", "Our own script averages the atoms' charges, and gives any maximum of the density on a bond between two like atoms of a non-metal or metalloid to those atoms.", "Electrons between the atoms, as in an electride, count as an atom's unless the density has a maximum there.", "The values leave out spin–orbit coupling.", "The remaining notes are on the crystal's structure and ground state.", "Sm is calculated as trivalent, with its 4f electrons held in the core, so their moment and levels are left out. Its PAW file is pslibrary's, regenerated with an added f projector that was set by agreement with VASP.", "The ground state's values with spin–orbit coupling are our DFT code's without it, plus the changes that VASP finds in r²SCAN, since our DFT code can't add it with our PAW files that hold 4f electrons in the core."], "caution": "The crystal's structure or ground state is in some doubt; see the notes after the results.", "values": {"mean_charges_e": {"Sm": 1.59, "Ni": -0.45, "Sb": -0.35}, "charges_of_unlike_sites_e": {"Ni1": -0.39, "Ni2": -0.5, "Sb1": -0.21, "Sb2": -0.49}, "mean_basin_volumes_Å3": {"Sm": 19.4, "Ni": 15.1, "Sb": 23.8}}, "structure": {"origin_choice": 2, "cell": {"a": 4.432, "c": 9.908}, "sites": [["Sm", "2c", 0.25, 0.25, 0.2378], ["Ni", "2a", 0.75, 0.25, 0], ["Ni", "2c", 0.25, 0.25, 0.6237], ["Sb", "2b", 0.75, 0.25, 0.5], ["Sb", "2c", 0.25, 0.25, 0.874]], "relaxed_in": "r²SCAN", "starting_structure": "a calculated one from the Materials Project"}, "ground_state": {"method": "r²SCAN", "program": "our DFT code", "energy_above_hull_meV_per_atom": 26, "magnetic_order_without_4f_moments": "none"}, "notes_on_the_results": {"notes": ["The remaining notes are on the crystal's structure and ground state.", "Learned potentials relaxed some other structures of this formula and put them higher, and DFT didn't calculate them, so one may still be lower."]}, "run_times": {"this_property": ["Our DFT code, r²SCAN single point with Bader charges (10 atoms, 486 k-points): 43 s on 4 vCPUs (AMD EPYC)."]}}